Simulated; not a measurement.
{"formula": "C15H13ClN2OS", "space_group": "P-1", "property": "electric field gradients and quadrupole couplings", "method": {"name": "r²SCAN+rVV10", "program": "dft", "known_error": "In our tests on 74 crystals, 83 quadrupole couplings of various elements lay typically 10% from the measured ones, and within 25% four times in five, though small ones can be far off."}, "notes": ["The gradients are for atoms at rest. Vzz is the tensor's principal value of largest size. A coupling is the size of eQVzz/h, for the isotope's tabulated quadrupole moment Q (Stone, IAEA, INDC(NDS)-0833, 2021). A site's number counts its element's sites in the structure's order.", "Our tests had no ²H, and no ¹⁴N in a molecule. Where water or a CH₃, NH₃ or NH₄ group turns, a measured coupling is an average, and can be far smaller.", "The remaining notes are on the crystal's structure and ground state.", "In a crystal of molecules, the gap in r²SCAN+rVV10 was typically 35 to 45% narrower than by G₀W₀ in our tests."], "caution": "Some of these results are doubtful; see the notes after them.", "values": {"sites": {"C1": {"Vzz_1e21_V_per_m2": 2.76, "asymmetry": 0.16}, "C2": {"Vzz_1e21_V_per_m2": 5.09, "asymmetry": 0.06}, "C3": {"Vzz_1e21_V_per_m2": 2.47, "asymmetry": 0.2}, "C4": {"Vzz_1e21_V_per_m2": -3.45, "asymmetry": 0.7}, "C5": {"Vzz_1e21_V_per_m2": 2.56, "asymmetry": 0.22}, "C6": {"Vzz_1e21_V_per_m2": -2.79, "asymmetry": 0.19}, "C7": {"Vzz_1e21_V_per_m2": 2.71, "asymmetry": 0.08}, "C8": {"Vzz_1e21_V_per_m2": 3.22, "asymmetry": 0.13}, "C9": {"Vzz_1e21_V_per_m2": -2.76, "asymmetry": 0.69}, "C10": {"Vzz_1e21_V_per_m2": 2.87, "asymmetry": 0.1}, "C11": {"Vzz_1e21_V_per_m2": 2.94, "asymmetry": 0.43}, "C12": {"Vzz_1e21_V_per_m2": 3.14, "asymmetry": 0.03}, "C13": {"Vzz_1e21_V_per_m2": 3.04, "asymmetry": 0.15}, "C14": {"Vzz_1e21_V_per_m2": 1.9, "asymmetry": 0.99}, "C15": {"Vzz_1e21_V_per_m2": 3.24, "asymmetry": 0.18}, "H1": {"Vzz_1e21_V_per_m2": 2.75, "asymmetry": 0.09, "isotope": "2H", "quadrupole_coupling_size_MHz": 0.19, "highest_NQR_line_MHz": 0.147}, "H2": {"Vzz_1e21_V_per_m2": 2.88, "asymmetry": 0.06, "isotope": "2H", "quadrupole_coupling_size_MHz": 0.199, "highest_NQR_line_MHz": 0.152}, "H3": {"Vzz_1e21_V_per_m2": 2.75, "asymmetry": 0.09, "isotope": "2H", "quadrupole_coupling_size_MHz": 0.19, "highest_NQR_line_MHz": 0.147}, "H4": {"Vzz_1e21_V_per_m2": 2.84, "asymmetry": 0.06, "isotope": "2H", "quadrupole_coupling_size_MHz": 0.197, "highest_NQR_line_MHz": 0.15}, "H5": {"Vzz_1e21_V_per_m2": 2.81, "asymmetry": 0.11, "isotope": "2H", "quadrupole_coupling_size_MHz": 0.194, "highest_NQR_line_MHz": 0.151}, "H6": {"Vzz_1e21_V_per_m2": 2.87, "asymmetry": 0.06, "isotope": "2H", "quadrupole_coupling_size_MHz": 0.198, "highest_NQR_line_MHz": 0.151}, "H7": {"Vzz_1e21_V_per_m2": 2.9, "asymmetry": 0.06, "isotope": "2H", "quadrupole_coupling_size_MHz": 0.201, "highest_NQR_line_MHz": 0.154}, "H8": {"Vzz_1e21_V_per_m2": 2.87, "asymmetry": 0.06, "isotope": "2H", "quadrupole_coupling_size_MHz": 0.198, "highest_NQR_line_MHz": 0.152}, "H9": {"Vzz_1e21_V_per_m2": 2.86, "asymmetry": 0.05, "isotope": "2H", "quadrupole_coupling_size_MHz": 0.197, "highest_NQR_line_MHz": 0.151}, "H10": {"Vzz_1e21_V_per_m2": 2.83, "asymmetry": 0.07, "isotope": "2H", "quadrupole_coupling_size_MHz": 0.195, "highest_NQR_line_MHz": 0.15}, "H11": {"Vzz_1e21_V_per_m2": 2.86, "asymmetry": 0.21, "isotope": "2H", "quadrupole_coupling_size_MHz": 0.198, "highest_NQR_line_MHz": 0.158}, "H12": {"Vzz_1e21_V_per_m2": 2.92, "asymmetry": 0.06, "isotope": "2H", "quadrupole_coupling_size_MHz": 0.202, "highest_NQR_line_MHz": 0.154}, "H13": {"Vzz_1e21_V_per_m2": 2.88, "asymmetry": 0.07, "isotope": "2H", "quadrupole_coupling_size_MHz": 0.199, "highest_NQR_line_MHz": 0.153}, "O": {"Vzz_1e21_V_per_m2": 16.2, "asymmetry": 0.41, "isotope": "17O", "quadrupole_coupling_size_MHz": 10.0, "highest_NQR_line_MHz": 2.91}, "N1": {"Vzz_1e21_V_per_m2": -6.03, "asymmetry": 0.86, "isotope": "14N", "quadrupole_coupling_size_MHz": 2.98, "highest_NQR_line_MHz": 2.87}, "N2": {"Vzz_1e21_V_per_m2": -7.23, "asymmetry": 0.45, "isotope": "14N", "quadrupole_coupling_size_MHz": 3.57, "highest_NQR_line_MHz": 3.08}, "S": {"Vzz_1e21_V_per_m2": 20.0, "asymmetry": 0.67, "isotope": "33S", "quadrupole_coupling_size_MHz": 33.5, "highest_NQR_line_MHz": 18.0}, "Cl": {"Vzz_1e21_V_per_m2": 34.7, "asymmetry": 0.11, "Vzz_axis": "towards a neighbouring C", "isotope": "35Cl", "quadrupole_coupling_size_MHz": 68.5, "highest_NQR_line_MHz": 34.3}}}, "structure": {"cell": {"a": 7.401, "b": 8.115, "c": 11.92, "alpha": 75.43, "beta": 82.51, "gamma": 82.87}, "sites": [["C", "2i", 0.0129, 0.0435, 0.1267], ["C", "2i", 0.0388, 0.6483, 0.3711], ["C", "2i", 0.0686, 0.6113, 0.8748], ["C", "2i", 0.1065, 0.3089, 0.1408], ["C", "2i", 0.1491, 0.1376, 0.1398], ["C", "2i", 0.1657, 0.88, 0.8844], ["C", "2i", 0.2048, 0.7067, 0.8878], ["C", "2i", 0.2269, 0.8291, 0.573], ["C", "2i", 0.2707, 0.241, 0.6362], ["C", "2i", 0.2618, 0.9433, 0.4655], ["C", "2i", 0.3412, 0.1315, 0.8327], ["C", "2i", 0.3546, 0.6915, 0.6102], ["C", "2i", 0.4232, 0.92, 0.3952], ["C", "2i", 0.447, 0.2162, 0.5665], ["C", "2i", 0.482, 0.3294, 0.4582], ["H", "2i", 0.0329, 0.551, 0.3236], ["H", "2i", 0.0459, 0.9108, 0.1243], ["H", "2i", 0.0842, 0.7642, 0.3111], ["H", "2i", 0.1001, 0.4769, 0.8757], ["H", "2i", 0.1291, 0.6023, 0.4394], ["H", "2i", 0.1022, 0.8482, 0.629], ["H", "2i", 0.1655, 0.0535, 0.4374], ["H", "2i", 0.2876, 0.0778, 0.1475], ["H", "2i", 0.3296, 0.6013, 0.6933], ["H", "2i", 0.3426, 0.6463, 0.8986], ["H", "2i", 0.3857, 0.9211, 0.965], ["H", "2i", 0.3815, 0.4343, 0.4275], ["H", "2i", 0.4517, 0.0123, 0.3135], ["O", "2i", 0.1381, 0.316, 0.5694], ["N", "2i", 0.232, 0.1988, 0.7465], ["N", "2i", 0.3072, 0.9744, 0.8973], ["S", "2i", 0.5033, 0.7571, 0.1342], ["Cl", "2i", 0.2773, 0.4243, 0.1606]], "relaxed_in": "r²SCAN+rVV10", "starting_structure": "a measured one from the Crystallography Open Database"}, "ground_state": {"method": "r²SCAN+rVV10", "program": "dft", "energy_above_hull_meV_per_atom": 254, "magnetic_order": "none"}, "notes_on_the_results": {"notes": ["By Löwdin's projections, Cl's p orbital along the axis of Vzz holds 1.27 electrons, and the two across it 1.93 each on average. These counts move charge from anions to cations, so they compare only between sites with like neighbours, and to about 0.03 electron. In our tests such counts followed large changes of a gradient, but not always those of about 10%.", "Where the asymmetry is near 1, Vzz's sign and axis say little.", "The remaining notes are on the crystal's structure and ground state.", "Its volume ends 7% smaller than in the measured structure from which it began. The calculation leaves out thermal and zero-point expansion."]}, "run_times": {"this_property": ["r²SCAN+rVV10 single point with electric field gradients (66 atoms, 72 k-points): 58 s on 16 vCPUs (Intel Xeon).", "r²SCAN+rVV10 single point (66 atoms, 72 k-points): 78 s on 16 vCPUs (Intel Xeon).", "Together these used 36 vCPU-minutes."]}}